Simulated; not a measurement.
{"formula": "Ga3AlP4", "space_group": "I-42m", "property": "point defect", "of": {"defect": "Al vacancy"}, "method": {"name": "HSE06 supercell at one k-point, with the atoms held where r²SCAN left them after a search in PBEsol, and corrected for its size", "program": "VASP 6.6.1, with our DFT code for the band gap and the permittivities, and pydefect 0.10.1 for the correction", "known_error": "This sort of defect wasn't checked systematically, but donors' levels deeper than 0.1 eV were 0.3 eV from measured ones on average, and anion vacancies' 0.5 eV."}, "notes": ["At a charge of −1 or above, the vacancy's holes can bond the anions around it in many ways. So further starting structures brought those anions together, or moved one towards the empty site. The most promising new structures, if any, were also relaxed in r²SCAN, and count where it finds them clearly lower. A still lower one isn't ruled out.", "The remaining notes are on the crystal's structure and ground state.", "The gap in r²SCAN is typically 20 to 30% too narrow, by our tests."], "caution": "Some of these results are doubtful; see the notes after them.", "structure": {"cell": {"a": 5.459, "c": 10.918}, "sites": [["Ga", "2a", 0, 0, 0], ["Ga", "4d", 0, 0.5, 0.25], ["Al", "2b", 0, 0, 0.5], ["P", "8i", 0.2503, 0.2503, 0.375]], "relaxed_in": "r²SCAN", "starting_structure": "a calculated one from the Alexandria database"}, "values": {"host_band_gap_eV": 2.29, "stable_charges": [3, 1, -2, -3], "transition_levels": [{"charges": "+3/+1", "above_valence_band_eV": 0.59, "below_conduction_band_eV": 1.69}, {"charges": "+1/-2", "above_valence_band_eV": 1.18, "below_conduction_band_eV": 1.11}, {"charges": "-2/-3", "above_valence_band_eV": 1.48, "below_conduction_band_eV": 0.81}]}, "ground_state": {"method": "r²SCAN", "program": "our DFT code", "energy_above_hull_meV_per_atom": 3, "magnetic_order": "none"}, "notes_on_the_results": {"notes": ["Charges from +3 to −3 were calculated, in a supercell of 48 atoms whose images lie 10.2 Å apart. There, at one mean-value k-point, away from Γ, VASP relaxed 32 defect structures with PBEsol, and then, with r²SCAN, the best at each charge that the defect held. A relaxation stops, often at its first step in the second functional, once it is predicted to gain under 4 meV more in the first or 8 meV in the second, and that gain is counted. One that runs out of steps may have up to 50 meV left. The size correction (after Kumagai and Oba) uses a static permittivity of 10.9.", "VASP then ran HSE06 on seven of the defect's structures and on the perfect cell, with the atoms held. Those are the states that were stable in r²SCAN or might become so, and the hybrid hasn't tested any other charge. The valence-band top is the perfect cell's highest level, moved by r²SCAN's step from its k-point to the true top, and the gap of 2.3 eV is HSE06's by our DFT code.", "As the Fermi level rises through the gap, the defect's charge goes from +3 to +1, then −2, then −3. (+3/+1) lies 0.59 eV above the valence-band top and 1.69 eV below the conduction-band bottom. It takes more than one electron at once (negative U), and there the charge +2 lies 0.12 eV higher. (+1/−2) lies 1.18 eV above the valence-band top and 1.11 eV below the conduction-band bottom. It takes more than one electron at once (negative U), and there the charge 0 lies 0.60 eV higher and −1 lies 0.12 eV higher. (−2/−3) lies 1.48 eV above the valence-band top and 0.81 eV below the conduction-band bottom.", "Counting from the valence-band top, the study from r²SCAN's energies, in the same gap, has (+3/+1) at 0.53 eV; (+1/−2) at 1.05 eV; (−2/−3) at 1.54 eV.", "At a charge of −3, its 4 nearest P (at first 2.37 Å away) move about 0.15 Å inwards. At a charge of −2, with one unpaired electron and 61% of the atoms' spin on two P, its 4 nearest P (at first 2.37 Å away) move about 0.15 Å inwards. At a charge of +1, one P atom nearby moves 2.4 Å, into the empty site, and then has 3 P at 2.26 Å. At a charge of +3, one P atom nearby moves 2.3 Å, into the empty site, and then has 3 P at 2.26 Å.", "At a charge of +1 and +3 it has in effect become P on Al's site beside a vacancy of P. No barrier to that change was calculated, so a plain vacancy may persist, with other levels. Only the nearest neighbours are listed, so longer bonds may be left out."]}, "run_times": {"this_property": ["Our DFT code, r²SCAN single point (8 atoms, 75 k-points): 3 s on 4 vCPUs (AMD EPYC 9R45).", "Our DFT code, HSE06 single point with band energies (8 atoms, 75 k-points, bands at 3 k-points): 34 s on 16 vCPUs (AMD EPYC).", "Our DFT code, r²SCAN single point with band energies (8 atoms, 147 k-points, bands at 4 k-points): 13 s on 4 vCPUs (Intel Xeon Platinum 8259CL).", "Our DFT code, r²SCAN DFPT Γ-point phonons, permittivity and Born charges with their ground state (8 atoms, 5×5×5 k-mesh, further k-points of its own for the field's response): 97 s on 4 vCPUs (Intel Xeon Platinum 8259CL).", "pydefect, finite-size charge corrections, 44 runs: 2 to 3 s each on 4 vCPUs (AMD EPYC), summing to 96 s.", "Its runs, timed or not, include those on the perfect crystal, and the semilocal search for the defect's structures."]}}